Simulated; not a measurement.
{"series": "The ions of MCp(thf), in the gas", "what_changes": "the central atom, M", "about": "These values are gathered from the members' own records, and the series may have further members that aren't given here. A pair of members is compared in the methods that have both. The methods disagree on it if two put it in opposite orders, each by more than any stated margin, and it's otherwise too close to tell if one is within that margin. Signs are counted likewise. A percentage is null where the mean size is within the margin. Agreement between methods doesn't show that they're right.", "quantities": [{"quantity": "the vertical ionisation energy, in eV", "methods_and_checks": ["Single points in PySCF, in a triple-zeta basis with diffuse functions (quadruple zeta for CCSD(T)), on ωB97X-D3(BJ) structures, with a shared spin–orbit shift and, unless the value is vertical, zero-point energy. A member may never have been made. The check that follows covers only the members that are marked as within it. On 24 measured vertical ionisation energies of transition metals' compounds (d⁰ and d¹⁰ halides and oxides, metallocenes and two carbonyls), ωB97M-V is off by a mean of 0.22 eV (2.3%), which passes the limit of 5% that was set beforehand, as do its trends."], "members": [{"member": "CoCp(thf)", "ωB97M-V": 5.56, "PBE0-D3(BJ)": 5.48, "r²SCAN-D4": 5.66, "B2GP-PLYP-D3(BJ)": 5.93}, {"member": "RhCp(thf)", "ωB97M-V": 5.96, "PBE0-D3(BJ)": 5.95, "r²SCAN-D4": 5.93, "B2GP-PLYP-D3(BJ)": 5.89}, {"member": "IrCp(thf)", "note": "The methods disagree on the spin of IrCp(thf): the singlet is lower in B2GP-PLYP-D3(BJ), by up to 0.04 eV. The relaxed IrCp(thf) is taken as the triplet in every method.", "ωB97M-V": 5.5, "PBE0-D3(BJ)": 5.48, "r²SCAN-D4": 5.5, "B2GP-PLYP-D3(BJ)": 5.43}, {"member": "CuCp(thf)", "ωB97M-V": 6.93, "PBE0-D3(BJ)": 6.8, "r²SCAN-D4": 6.69, "B2GP-PLYP-D3(BJ)": 6.95}], "agreement": {"margin": 0.05, "all methods": {"on_each_member's_sign": {"agree": 4, "disagree": 0}, "on_each_pair's_order": {"agree": 4, "disagree": 0, "too_close_to_tell": 2}}, "PBE0-D3(BJ) against ωB97M-V": {"on_each_member's_sign": {"agree": 4, "disagree": 0}, "on_each_pair's_order": {"agree": 5, "disagree": 0, "too_close_to_tell": 1}, "mean_difference": -0.06, "mean_absolute_difference_as_percent_of_the_mean_size": 1.0, "mean_absolute_difference_in_changes_between_members_as_percent_of_their_mean_size": 9.0}, "r²SCAN-D4 against ωB97M-V": {"on_each_member's_sign": {"agree": 4, "disagree": 0}, "on_each_pair's_order": {"agree": 6, "disagree": 0}, "mean_difference": -0.0425, "mean_absolute_difference_as_percent_of_the_mean_size": 1.5, "mean_absolute_difference_in_changes_between_members_as_percent_of_their_mean_size": 22.4}, "B2GP-PLYP-D3(BJ) against ωB97M-V": {"on_each_member's_sign": {"agree": 4, "disagree": 0}, "on_each_pair's_order": {"agree": 5, "disagree": 0, "too_close_to_tell": 1}, "mean_difference": 0.0625, "mean_absolute_difference_as_percent_of_the_mean_size": 2.2, "mean_absolute_difference_in_changes_between_members_as_percent_of_their_mean_size": 30.1}}}, {"quantity": "the adiabatic ionisation energy, in eV", "methods_and_checks": ["Single points in PySCF, in a triple-zeta basis with diffuse functions (quadruple zeta for CCSD(T)), on ωB97X-D3(BJ) structures, with a shared spin–orbit shift and, unless the value is vertical, zero-point energy. A member may never have been made. Each ion has the lowest form that any start reached. Other isomers weren't searched for, and may lie lower. The check that follows covers only the members that are marked as within it. On 23 measured adiabatic ionisation energies of transition metals' compounds (small oxides, carbonyls, Cp compounds and three monofluorides), ωB97M-V is off by a mean of 0.22 eV (2.9%), which passes the limit of 5% that was set beforehand, as do its trends."], "members": [{"member": "CoCp(thf)", "ωB97M-V": 5.49, "PBE0-D3(BJ)": 5.4, "r²SCAN-D4": 5.55, "B2GP-PLYP-D3(BJ)": 5.83}, {"member": "RhCp(thf)", "ωB97M-V": 5.56, "PBE0-D3(BJ)": 5.49, "r²SCAN-D4": 5.49, "B2GP-PLYP-D3(BJ)": 5.37}, {"member": "IrCp(thf)", "note": "The methods disagree on the spin of IrCp(thf): the singlet is lower in B2GP-PLYP-D3(BJ), by up to 0.04 eV. The relaxed IrCp(thf) is taken as the triplet in every method.", "ωB97M-V": 5.3, "PBE0-D3(BJ)": 5.26, "r²SCAN-D4": 5.27, "B2GP-PLYP-D3(BJ)": 5.17}, {"member": "CuCp(thf)", "note": "The double hybrid lies 0.66 eV outside the other functionals' range for this value. Either side may be wrong, as where one determinant describes a species badly. In B2GP-PLYP-D3(BJ) the adiabatic ionisation energy is above the vertical one, by up to 0.19 eV in electronic energy, which a method's own lowest structures and states couldn't give. These are single points on ωB97X-D3(BJ)'s, so at least one of the two values is poor there.", "ωB97M-V": 6.48, "PBE0-D3(BJ)": 6.37, "r²SCAN-D4": 6.25, "B2GP-PLYP-D3(BJ)": 7.13}], "agreement": {"margin": 0.05, "all methods": {"on_each_member's_sign": {"agree": 4, "disagree": 0}, "on_each_pair's_order": {"agree": 5, "disagree": 1}}, "PBE0-D3(BJ) against ωB97M-V": {"on_each_member's_sign": {"agree": 4, "disagree": 0}, "on_each_pair's_order": {"agree": 6, "disagree": 0}, "mean_difference": -0.0775, "mean_absolute_difference_as_percent_of_the_mean_size": 1.4, "mean_absolute_difference_in_changes_between_members_as_percent_of_their_mean_size": 6.4}, "r²SCAN-D4 against ωB97M-V": {"on_each_member's_sign": {"agree": 4, "disagree": 0}, "on_each_pair's_order": {"agree": 5, "disagree": 1}, "mean_difference": -0.0675, "mean_absolute_difference_as_percent_of_the_mean_size": 1.7, "mean_absolute_difference_in_changes_between_members_as_percent_of_their_mean_size": 25.2}, "B2GP-PLYP-D3(BJ) against ωB97M-V": {"on_each_member's_sign": {"agree": 4, "disagree": 0}, "on_each_pair's_order": {"agree": 5, "disagree": 1}, "mean_difference": 0.167, "mean_absolute_difference_as_percent_of_the_mean_size": 5.7, "mean_absolute_difference_in_changes_between_members_as_percent_of_their_mean_size": 82.8}}}, {"quantity": "the adiabatic electron affinity, in eV", "methods_and_checks": ["Single points in PySCF, in a triple-zeta basis with diffuse functions (quadruple zeta for CCSD(T)), on ωB97X-D3(BJ) structures, with a shared spin–orbit shift and, unless the value is vertical, zero-point energy. A member may never have been made. Each ion has the lowest form that any start reached. Other isomers weren't searched for, and may lie lower. The check that follows covers only the members that are marked as within it. On 36 measured adiabatic electron affinities of transition metals' compounds (mostly oxides and carbonyls, with only two halides), ωB97M-V is off by a mean of 0.20 eV (9.8%), which passes the limit of 12% that was set beforehand, as do its trends."], "members": [{"member": "CoCp(thf)", "note": "CoCp(thf)⁻ has 1 stretched or broken Co–O bond (4.81 Å). Without the long bond, its pieces are C5H5Co (Hirshfeld charge -0.87) and C4H8O (Hirshfeld charge -0.13). So this value isn't comparable with an intact ion's. In ωB97M-V the anion lies above the neutral and a free electron, so it's at best metastable.", "ωB97M-V": -0.27, "PBE0-D3(BJ)": -0.14, "r²SCAN-D4": -0.14, "B2GP-PLYP-D3(BJ)": -0.3}, {"member": "RhCp(thf)", "note": "RhCp(thf)⁻ has 1 stretched or broken Rh–O bond (5.69 Å). Without the long bond, its pieces are C5H5Rh (Hirshfeld charge -0.87) and C4H8O (Hirshfeld charge -0.13). So this value isn't comparable with an intact ion's. The doublet of RhCp(thf)⁻ lies too close to its quartet to be sure of its spin.", "ωB97M-V": 0.01, "PBE0-D3(BJ)": 0.16, "r²SCAN-D4": 0.17, "B2GP-PLYP-D3(BJ)": 0.04}, {"member": "IrCp(thf)", "note": "IrCp(thf)⁻ has 1 stretched or broken Ir–O bond (4.50 Å). Without the long bond, its pieces are C5H5Ir (Hirshfeld charge -0.82) and C4H8O (Hirshfeld charge -0.18). So this value isn't comparable with an intact ion's. The methods disagree on the spin of IrCp(thf): the singlet is lower in B2GP-PLYP-D3(BJ), by up to 0.04 eV. The relaxed IrCp(thf) is taken as the triplet in every method. The methods disagree on the spin of IrCp(thf)⁻: the doublet is lower in B2GP-PLYP-D3(BJ), by up to 0.16 eV. The relaxed IrCp(thf)⁻ is taken as the quartet in every method.", "ωB97M-V": 0.21, "PBE0-D3(BJ)": 0.28, "r²SCAN-D4": 0.33, "B2GP-PLYP-D3(BJ)": 0.17}, {"member": "CuCp(thf)", "note": "CuCp(thf)⁻ has 1 stretched or broken Cu–O bond (5.81 Å). Without the long bond, its pieces are C5H5Cu (Hirshfeld charge -0.90) and C4H8O (Hirshfeld charge -0.10). So this value isn't comparable with an intact ion's. In ωB97M-V the anion lies above the neutral and a free electron, so it's at best metastable.", "ωB97M-V": -0.07, "PBE0-D3(BJ)": 0.08, "r²SCAN-D4": 0.06, "B2GP-PLYP-D3(BJ)": -0.12}], "agreement": {"margin": 0.05, "all methods": {"on_each_member's_sign": {"agree": 2, "disagree": 1, "too_close_to_tell": 1}, "on_each_pair's_order": {"agree": 6, "disagree": 0}}, "PBE0-D3(BJ) against ωB97M-V": {"on_each_member's_sign": {"agree": 2, "disagree": 1, "too_close_to_tell": 1}, "on_each_pair's_order": {"agree": 6, "disagree": 0}, "mean_difference": 0.125, "mean_absolute_difference_as_percent_of_the_mean_size": 89.3, "mean_absolute_difference_in_changes_between_members_as_percent_of_their_mean_size": 17.1}, "r²SCAN-D4 against ωB97M-V": {"on_each_member's_sign": {"agree": 2, "disagree": 1, "too_close_to_tell": 1}, "on_each_pair's_order": {"agree": 6, "disagree": 0}, "mean_difference": 0.135, "mean_absolute_difference_as_percent_of_the_mean_size": 96.4, "mean_absolute_difference_in_changes_between_members_as_percent_of_their_mean_size": 7.9}, "B2GP-PLYP-D3(BJ) against ωB97M-V": {"on_each_member's_sign": {"agree": 3, "disagree": 0, "too_close_to_tell": 1}, "on_each_pair's_order": {"agree": 6, "disagree": 0}, "mean_difference": -0.0225, "mean_absolute_difference_as_percent_of_the_mean_size": 26.8, "mean_absolute_difference_in_changes_between_members_as_percent_of_their_mean_size": 16.4}}}, {"quantity": "the peak of the total cross section for ionisation by electrons, in Å²", "methods_and_checks": ["The binary-encounter-Bethe (BEB) model, on PySCF's Hartree–Fock orbitals with its threshold moved to DFT's ionisation energy, or on G₀W₀'s levels from ωB97X-D3(BJ). Both have core potentials beyond Ne. On 1 measured peak cross section of a transition metal's compound, BEB on Hartree–Fock's levels is off by 0.30 Å² (2.0%), but that is too few to judge."], "members": [{"member": "CoCp(thf)", "BEB on Hartree–Fock's levels": 26.0, "BEB on G₀W₀'s levels": 31.1}, {"member": "RhCp(thf)", "BEB on Hartree–Fock's levels": 28.9, "BEB on G₀W₀'s levels": 34.7}, {"member": "IrCp(thf)", "note": "The methods disagree on the spin of IrCp(thf): the singlet is lower in B2GP-PLYP-D3(BJ), by up to 0.04 eV. The relaxed IrCp(thf) is taken as the triplet in every method.", "BEB on Hartree–Fock's levels": 30.3, "BEB on G₀W₀'s levels": 36.4}, {"member": "CuCp(thf)", "BEB on Hartree–Fock's levels": 24.9, "BEB on G₀W₀'s levels": 29.2}], "agreement": {"BEB on G₀W₀'s levels against BEB on Hartree–Fock's levels": {"on_each_member's_sign": {"agree": 4, "disagree": 0}, "on_each_pair's_order": {"agree": 6, "disagree": 0}, "mean_difference": 5.33, "mean_absolute_difference_as_percent_of_the_mean_size": 19.3, "mean_absolute_difference_in_changes_between_members_as_percent_of_their_mean_size": 31.9}}}, {"quantity": "the mean static electronic polarisability, in Å³", "methods_and_checks": ["ωB97M-V without its VV10 term, in PySCF, with all electrons in x2c-TZVPPall and diffuse functions. The polarisability is the electronic part alone, from the dipole in small static fields. The check that follows covers only the members that are marked as within it. On 16 measured polarisabilities (of hydrides, halides, three metallocenes and OsO4), ωB97M-V is off by a mean of 0.31 Å³ (3.6%), which passes the limit of 6% that was set beforehand, as do its trends."], "members": [{"member": "CoCp(thf)", "ωB97M-V": 19.5}, {"member": "RhCp(thf)", "ωB97M-V": 20.5}, {"member": "IrCp(thf)", "note": "The methods disagree on the spin of IrCp(thf): the singlet is lower in B2GP-PLYP-D3(BJ), by up to 0.04 eV. The relaxed IrCp(thf) is taken as the triplet in every method.", "ωB97M-V": 21.9}, {"member": "CuCp(thf)", "ωB97M-V": 18.9}]}]}